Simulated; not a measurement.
{"material": "Im-3m Ra(110) on Im-3m W(110)", "family": "joints between two conductors", "design": {"substrate": "W", "film": "Ra", "fit": 1}, "method": "One abrupt interface between two stoichiometric slabs in vacuum, at 0 K, with the film strained to the substrate. Indices are on the axes of each space group's standard setting. Each crystal was relaxed beforehand in r²SCAN+rVV10 in VASP. The learned potential PET-MAD ranked its faces and endings, and with D3 chose the arrangement, and but for magnetic metals and some other magnets set the film's thinning and inner displacements and each slab's far face, which DFT holds as they are. r²SCAN+rVV10 in our DFT code (PAW, 480 eV, dipole correction) relaxed up to 6 Å on each side of the interface, and the same atoms of each slab alone, for up to three pairs of endings. The values are those of the pair with the highest work of separation less the cost of its two cuts, which is the potential's less what the bare slabs gain in DFT.", "check_against_measurements": {"summary": "The works were compared with published values for 30 pairs. The 6 pairs of solid elements, whose values rest on estimated surface energies, were 0.27 J/m² off (root mean square), but the 24 of a metal on a carbide, nitride or boride, mostly measured as liquid drops and then raised by 28% (the median by which the solid metals' calculated surface energies exceed their liquids' measured surface tensions), were 1.3 J/m² too high on average, and their differences hardly beat predicting none (1.15 against 1.26 J/m²). The work functions of 41 faces, nearly all of elements, were 0.31 eV off, and 0.11 eV too low on average. Works between other compounds, and the distance, are unchecked. About a fifth of the library was added after this comparison: most of its magnets, ordered alloys and semimetals, every crystal of over 24 atoms, and those with Pr, Nd or a noble gas.", "properties": {"work of separation": {"bar": "missed, with an error in a change of 1.18 J/m², against a bar of 0.45 and 1.44 for predicting no change", "least_change_taken_as_resolved": "1.45 J/m²"}, "contact potential": {"bar": "missed, with an error in a change of 0.41 eV, against a bar of 0.30 and 0.82 for predicting no change", "least_change_taken_as_resolved": "0.45 eV"}}}, "warnings": ["Nothing tests how far the two crystals would react in time, or whether this interface could be grown. Other faces, endings or oxygen contents can give very different values."], "substrate": {"formula": "W", "space_group": "Im-3m", "lattice_lengths_A": [3.159, 3.159, 3.159], "face": "(110)", "cells_in_the_ending": 1, "outer_planes_before_relaxing": "W, W at 2.2 Å", "bare_work_function_eV": 4.99}, "film": {"formula": "Ra", "space_group": "Im-3m", "lattice_lengths_A": [5.197, 5.197, 5.197], "face": "(110)", "cells_in_the_ending": 1, "outer_planes_before_relaxing": "Ra, Ra at 3.7 Å", "note": "The lattice lengths are the unstrained crystal's, and the bare levels the strained film's.", "bare_work_function_eV": 2.36}, "fit": "3 cells of Ra(110) on 8 of W(110), with [1-1-1] along [1-10], in 56.4 Å² and 60 atoms; the film is strained by −0.7% and −0.7% in the plane and +0.2% along its normal", "values": {"work_of_separation_J_per_m2": 1.78, "shortest_distance_across_A": 3.1, "contact_potential_eV": -2.64}, "standard_errors": {}, "definitions": {"work_of_separation_J_per_m2": "The energy to part the interface into two relaxed slabs, with the film still strained.", "shortest_distance_across_A": "The shortest distance between an atom of the substrate and one of the film.", "contact_potential_eV": "The film's work function less the substrate's, on the bare faces that join."}, "search": ["the learned potential PET-MAD, with D3's dispersion, relaxed 32 placings, and has a work of separation of 1.96 J/m² for this one"], "other_endings": [], "bonding": "shortest distance across 3.10 Å (Ra–W, the film's atom first); contacts within 1.17 times their covalent radii and 0.7 Å of both atoms' shortest: Ra–W 12.4 per nm² at 3.10–3.91 Å", "structure": {"cell_A": [[-3.648, 2.579, 0.0], [-7.295, -10.317, 0.0], [0.0, 0.0, 38.4]], "symbols": "W W W W W W W W W W W W W W W W W W W W W W W W W W W W W W W W W W W W W W W W W W W W W W W W Ra Ra Ra Ra Ra Ra Ra Ra Ra Ra Ra Ra", "substrate_atoms": 48, "positions_from_the_learned_potential_A": [[-7.29, -6.45, 6.59], [-8.21, -7.74, 8.74], [-7.3, -6.45, 10.97], [-8.21, -7.74, 13.21], [-7.3, -6.45, 15.44], [-8.21, -7.73, 17.65], [-4.56, -6.45, 6.59], [-9.12, -5.16, 8.74], [-4.56, -6.45, 10.97], [-5.47, -7.74, 13.21], [-4.56, -6.44, 15.45], [-5.49, -7.74, 17.65], [-5.47, -3.87, 6.59], [-6.38, -5.16, 8.74], [-5.47, -3.87, 10.97], [-6.38, -5.16, 13.21], [-5.47, -3.87, 15.43], [-6.37, -5.14, 17.59], [-2.73, -3.87, 6.59], [-7.29, -2.58, 8.74], [-2.74, -3.87, 10.97], [-3.65, -5.16, 13.21], [-2.74, -3.87, 15.45], [-3.65, -5.16, 17.67], [-3.65, -1.29, 6.59], [-4.56, -2.58, 8.74], [-3.65, -1.29, 10.97], [-4.56, -2.58, 13.21], [-3.64, -1.28, 15.44], [-4.57, -2.59, 17.59], [-0.91, -1.29, 6.59], [-5.47, 0.0, 8.74], [-0.91, -1.29, 10.97], [-1.82, -2.58, 13.21], [-0.92, -1.29, 15.43], [-5.46, 0.01, 17.65], [-9.12, -9.02, 6.59], [-2.73, 0.0, 8.74], [-1.82, 1.29, 10.97], [-2.74, 0.0, 13.21], [-9.12, -9.02, 15.44], [-2.74, -0.0, 17.65], [-6.38, -9.02, 6.59], [-10.94, -7.74, 8.74], [-6.38, -9.03, 10.97], [-7.3, -10.32, 13.2], [-6.38, -9.02, 15.43], [-0.0, 0.0, 17.57], [-6.92, -2.59, 31.81], [-7.42, -5.17, 28.08], [-3.74, -5.17, 24.33], [-6.98, -5.53, 20.63], [-3.27, -0.01, 31.81], [-3.77, -2.59, 28.08], [-3.78, 0.04, 24.4], [-4.06, -2.13, 20.64], [-6.92, -7.74, 31.81], [-0.12, -0.01, 28.08], [-7.41, -7.77, 24.35], [-10.91, -7.71, 20.63]], "relaxed_positions_A": [[-7.29, -6.45, 6.59], [-8.21, -7.74, 8.74], [-7.3, -6.45, 10.97], [-8.21, -7.74, 13.21], [-7.3, -6.46, 15.44], [-8.22, -7.71, 17.65], [-4.56, -6.45, 6.59], [-9.12, -5.16, 8.74], [-4.56, -6.45, 10.97], [-5.47, -7.74, 13.21], [-4.56, -6.44, 15.44], [-5.49, -7.74, 17.63], [-5.47, -3.87, 6.59], [-6.38, -5.16, 8.74], [-5.47, -3.87, 10.97], [-6.38, -5.16, 13.21], [-5.47, -3.87, 15.44], [-6.37, -5.17, 17.6], [-2.73, -3.87, 6.59], [-7.29, -2.58, 8.74], [-2.74, -3.87, 10.97], [-3.65, -5.16, 13.21], [-2.74, -3.87, 15.44], [-3.65, -5.16, 17.63], [-3.65, -1.29, 6.59], [-4.56, -2.58, 8.74], [-3.65, -1.29, 10.97], [-4.56, -2.58, 13.21], [-3.65, -1.28, 15.44], [-4.58, -2.58, 17.59], [-0.91, -1.29, 6.59], [-5.47, 0.0, 8.74], [-0.91, -1.29, 10.97], [-1.82, -2.58, 13.21], [-0.92, -1.3, 15.45], [-5.46, 0.0, 17.63], [-9.12, -9.02, 6.59], [-2.73, 0.0, 8.74], [-1.82, 1.29, 10.97], [-2.74, -0.0, 13.21], [-9.12, -9.03, 15.44], [-2.74, -0.02, 17.66], [-6.38, -9.02, 6.59], [-10.94, -7.74, 8.74], [-6.38, -9.03, 10.97], [-7.3, -10.32, 13.21], [-6.38, -9.02, 15.44], [-0.0, -0.0, 17.57], [-6.84, -2.56, 31.84], [-7.34, -5.14, 28.11], [-3.7, -5.13, 24.46], [-7.49, -5.01, 20.65], [-3.2, 0.02, 31.84], [-3.69, -2.56, 28.11], [-3.68, 0.0, 24.44], [-3.58, -2.69, 20.65], [-6.84, -7.72, 31.84], [-0.04, 0.02, 28.11], [-7.34, -7.71, 24.43], [-11.05, -7.71, 20.66]], "largest_force_eV_per_A": 0.051}, "run_times": ["structure search with the learned potential PET-MAD and D3 (60 atoms): 71 s on 16 vCPUs (AMD EPYC).", "r²SCAN+rVV10 relaxation of a slab in our DFT code, 2 runs (12 to 60 atoms): 23 to 1,011 s each on 16 vCPUs (AMD EPYC).", "r²SCAN+rVV10 single point of a slab in our DFT code, 2 runs (12 to 60 atoms): 53 to 2,028 s each on 16 vCPUs (AMD EPYC).", "r²SCAN+rVV10 relaxation of a slab in our DFT code (48 atoms): 50 s on 16 vCPUs (AMD EPYC).", "r²SCAN+rVV10 single point of a slab in our DFT code (48 atoms): 68 s on 16 vCPUs (AMD EPYC)."]}